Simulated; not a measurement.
{"formula": "CaLa3Pd8", "space_group": "R3m", "property": "electric field gradients and quadrupole couplings", "method": {"name": "r²SCAN", "program": "our DFT code", "known_error": "In our tests on 74 crystals, 83 quadrupole couplings of various elements lay typically 10% from the measured ones, and within 25% four times in five, though small ones can be far off."}, "notes": ["The gradients are for atoms at rest. Vzz is the tensor's principal value of largest size. A coupling is the size of eQVzz/h, for the isotope's tabulated quadrupole moment Q (Stone, IAEA, INDC(NDS)-0833, 2021). A site's number counts its element's sites in the structure's order."], "caution": "Some of these results are doubtful; see the notes after them.", "values": {"sites": {"Ca": {"Vzz_1e21_V_per_m2": -0.18, "asymmetry": 0.0, "isotope": "43Ca", "quadrupole_coupling_size_MHz": 0.18, "highest_NQR_line_MHz": 0.039}, "La1": {"Vzz_1e21_V_per_m2": -2.11, "asymmetry": 0.0, "Vzz_axis": "along c (towards a neighbouring Ca)", "isotope": "139La", "quadrupole_coupling_size_MHz": 10.5, "highest_NQR_line_MHz": 2.25}, "La2": {"Vzz_1e21_V_per_m2": 0.49, "asymmetry": 0.0, "Vzz_axis": "along c (towards a neighbouring La)", "isotope": "139La", "quadrupole_coupling_size_MHz": 2.46, "highest_NQR_line_MHz": 0.528}, "La3": {"Vzz_1e21_V_per_m2": 2.32, "asymmetry": 0.0, "Vzz_axis": "along c (towards a neighbouring La)", "isotope": "139La", "quadrupole_coupling_size_MHz": 11.6, "highest_NQR_line_MHz": 2.48}, "Pd1": {"Vzz_1e21_V_per_m2": -10.6, "asymmetry": 0.0, "isotope": "105Pd", "quadrupole_coupling_size_MHz": 169, "highest_NQR_line_MHz": 50.8}, "Pd2": {"Vzz_1e21_V_per_m2": -13.3, "asymmetry": 0.0, "isotope": "105Pd", "quadrupole_coupling_size_MHz": 212, "highest_NQR_line_MHz": 63.5}, "Pd3": {"Vzz_1e21_V_per_m2": -11.9, "asymmetry": 0.26, "isotope": "105Pd", "quadrupole_coupling_size_MHz": 190, "highest_NQR_line_MHz": 56.2}, "Pd4": {"Vzz_1e21_V_per_m2": -12.0, "asymmetry": 0.28, "isotope": "105Pd", "quadrupole_coupling_size_MHz": 191, "highest_NQR_line_MHz": 56.4}}}, "structure": {"cell": {"a": 5.508, "c": 27}, "sites": [["Ca", "3a", 0, 0, 0], ["La", "3a", 0, 0, 0.1236], ["La", "3a", 0, 0, 0.5024], ["La", "3a", 0, 0, 0.6292], ["Pd", "3a", 0, 0, 0.3142], ["Pd", "3a", 0, 0, 0.8138], ["Pd", "9b", 0.1662, 0.8338, 0.397], ["Pd", "9b", 0.1666, 0.8334, 0.8974]], "relaxed_in": "r²SCAN", "starting_structure": "a calculated one from the Alexandria database"}, "ground_state": {"method": "r²SCAN", "program": "our DFT code", "energy_above_hull_meV_per_atom": 25, "magnetic_order": "none"}, "notes_on_the_results": {"notes": ["At La2, a coarser mesh of k-points changes the gradient by 8%.", "The gradient at Pd1, Pd2, Pd3 and Pd4 is what is left of large parts that cancel. In our repeats of gradients over 0.3 × 10²¹ V/m² that passed our other checks, our DFT code's and VASP's sizes differed by over a quarter at 3 of 36 sites of Pd and 12 of 55 of Pt.", "At Ca, Pd1, Pd2, Pd3 and Pd4, a coarser mesh of k-points may change the gradient by up to a quarter, or by 0.04 × 10²¹ V/m² where it is small."]}, "run_times": {"this_property": ["Our DFT code, r²SCAN single point with electric field gradients (12 atoms, 864 k-points): 26 s on 16 vCPUs (AMD EPYC).", "Our DFT code, r²SCAN single point with electric field gradients (12 atoms, 392 k-points): 40 s on 4 vCPUs (AMD EPYC).", "Together these used 9.6 vCPU-minutes."]}}